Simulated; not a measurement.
{"formula": "Ca2ZnO3", "space_group": "Cmc2_1", "property": "self-trapping of a carrier as a small polaron", "of": {"carrier": "electron"}, "method": {"name": "r²SCAN supercell at one k-point, searched from several distortions in PBEsol, with the carrier's self-interaction avoided by taking its energy from an orbital of the distorted, neutral cell and its forces from a run with a twentieth of it", "program": "VASP 6.6.1, with our DFT code for the permittivities", "known_error": "In 34 cases in oxides and halides, of which only three were free holes, it agreed with measurement on whether a carrier traps itself."}, "notes": ["A starting distortion around a single atom was calculated for Ca and Zn, and for no other element.", "The remaining notes are on the crystal's structure and ground state.", "The gap in r²SCAN is typically 20 to 30% too narrow, by our tests."], "caution": "Some of these results are doubtful; see the notes after them.", "values": {"trapping_energy_eV": 0.0}, "structure": {"cell": {"a": 11.246, "b": 6.483, "c": 4.83}, "sites": [["Ca", "8b", 0.1601, 0.1772, 0], ["Zn", "4a", 0, 0.3382, 0.4701], ["O", "4a", 0, 0.3683, 0.051], ["O", "8b", 0.1536, 0.1766, 0.5095]], "relaxed_in": "r²SCAN", "starting_structure": "a calculated one from the Alexandria database"}, "ground_state": {"method": "r²SCAN", "program": "our DFT code", "energy_above_hull_meV_per_atom": 100, "magnetic_order": "none"}, "notes_on_the_results": {"notes": ["The supercell has 72 atoms, and its images lie 9.7 Å apart. In that cell, at one mean-value k-point, away from Γ, VASP relaxed three starting distortions with PBEsol, in which none bound the electron, and then the likeliest of them with r²SCAN. In r²SCAN, at that k-point, the undistorted cell's lowest empty orbital is 51% on O, 28% on Zn and 22% on Ca, counting only what lies within spheres about the atoms, which would miss much of it if it is s-like.", "No self-trapped electron was found. From the likeliest starting structure it spread too far to count as localised in both functionals, even when the forces that it exerts on the atoms were artificially increased. So the trapping energy is given as 0. A large polaron, wider than the cell, isn't ruled out.", "Another form of this crystal is 2 meV per atom lower, so this one may be unstable to a distortion that this supercell can't hold."]}, "run_times": {"this_property": ["Our DFT code, r²SCAN single point (12 atoms, 48 k-points): 9 s on 4 vCPUs (AMD EPYC).", "Our DFT code, r²SCAN DFPT Γ-point phonons, permittivity and Born charges with their ground state (12 atoms, 48 k-points, further k-points of its own for the field's response): 32 s on 16 vCPUs (AMD EPYC).", "pydefect, finite-size charge corrections: 2 s on 4 vCPUs (AMD EPYC)."]}}